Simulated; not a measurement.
{"formula": "Cu2MgO3", "space_group": "Pmmn", "property": "Raman spectrum", "method": {"name": "harmonic modes at Γ, from force constants by displacements in r²SCAN, and Raman tensors by perturbation theory in PBEsol, with Placzek's formula for a powder's areas at 532 nm and 300 K, off resonance", "program": "The DFT code, with our own scripts for the modes, their symmetries and their areas", "known_error": "In our tests on 11 magnets with a gap, ten of them with a U, half of 62 measured Raman lines were met within 1.2%, and nine in ten within 3.8%."}, "notes": ["Strongest means of largest area. Widths aren't calculated, and a narrow line may stand taller.", "At third order the DFT code takes a magnet only in a GGA without a U, whose gap is usually far too narrow, and the response may then be several times too large.", "The magnetic order has less symmetry than the atoms, and the modes are averaged over its domains, so any splitting that it causes is left out.", "Scattering by magnons is left out.", "The remaining notes are on the crystal's structure and ground state.", "r²SCAN can choose the wrong magnetic order, or give one to a crystal that really has none."], "caution": "Some of these results are doubtful; see the notes after them.", "values": {"lines_allowed_by_symmetry": 18, "strongest_line_cm-1": null, "strongest_line_percent_of_area": null, "strongest_line_efficiency_1e-9_per_cm_per_sr": null, "total_efficiency_1e-9_per_cm_per_sr": null, "lines": [{"frequency_cm-1": 98, "symmetry": "Ag", "area_percent_of_strongest": null, "kinetic_energy_and_motion": "Cu 74%"}, {"frequency_cm-1": 194, "symmetry": "Ag", "area_percent_of_strongest": null, "kinetic_energy_and_motion": "Mg 39%, Cu 33%, O 28%"}, {"frequency_cm-1": 254, "symmetry": "Ag", "area_percent_of_strongest": null, "kinetic_energy_and_motion": "Cu 62%, O 28%"}, {"frequency_cm-1": 334, "symmetry": "Ag", "area_percent_of_strongest": null, "kinetic_energy_and_motion": "O 59%, Mg 39%; stretches Mg–O"}, {"frequency_cm-1": 417, "symmetry": "Ag", "area_percent_of_strongest": null, "kinetic_energy_and_motion": "O 78%, Cu 22%; stretches Cu–O"}, {"frequency_cm-1": 545, "symmetry": "Ag", "area_percent_of_strongest": null, "kinetic_energy_and_motion": "O 93%; stretches Cu–O"}], "other_lines_cm-1": [110, 146, 217, 220, 244, 310, 332, 483, 491, 496, 568, 592], "optical_modes_by_where_symmetry_allows_them": {"Raman": "6Ag + 2B1g + 4B2g + 6B3g", "infrared": "5B1u + 5B2u + 3B3u", "neither Raman nor infrared": "2Au"}, "mean_electronic_permittivity_in_PBEsol": null}, "structure": {"origin_choice": 2, "cell": {"a": 4.001, "b": 9.381, "c": 3.184}, "sites": [["Cu", "4e", 0.25, 0.5867, 0.1652], ["Mg", "2a", 0.25, 0.25, 0.3809], ["O", "2b", 0.25, 0.75, 0.5238], ["O", "4e", 0.25, 0.0969, 0.8892]], "relaxed_in": "r²SCAN", "starting_structure": "a measured one from the Crystallography Open Database"}, "ground_state": {"method": "r²SCAN", "program": "dft", "energy_above_hull_meV_per_atom": 35, "magnetic_order": "antiferromagnetic"}, "notes_on_the_results": {"notes": ["Of the 18 lines, 6 are described in full.", "The program's own bound on the numerical error of the Raman tensors, in PBEsol, stayed over a quarter of their largest entry on the meshes that were tried. So the lines' areas, the permittivity and any longitudinal frequency are unsettled, and nothing that rests on them counts as a value.", "By the unsettled areas, the line of largest area, at 417 cm⁻¹ and of symmetry Ag, has an efficiency of 1587513 × 10⁻⁹ per cm and steradian, and 57% of the area of all the lines. Together, they have 2782923 in the same unit.", "The Raman tensors hadn't settled with the k-points and the real-space grids. The DFT code bounds their error by 103% of the largest entry, and a strength goes as their square.", "With a least direct gap of only 0.38 eV in PBEsol, the Raman strengths are rough, and in our test a gap of 1.2 eV gave ZnO the wrong strongest line. They grow fast as a gap narrows, so any error in the gap shows in them, and a laser of 2.33 eV that is near the real gap, or above it, gives other strengths, by resonance.", "A separate calculation of its harmonic spectrum, by frozen waves, found no imaginary mode at its own wavevectors.", "The remaining notes are on the crystal's structure and ground state.", "Without a U, the gap in r²SCAN of a compound with moments on an open d shell can be several times too narrow."]}, "run_times": {"this_property": ["r²SCAN finite-difference Γ-point phonons with their ground state (24 atoms, 96 k-points, spin-polarised): 31 min on 16 vCPUs (AMD EPYC).", "PBEsol single point (24 atoms, 40 k-points, spin-polarised): 22 s on 4 vCPUs (AMD EPYC).", "PBEsol single point (24 atoms, 168 k-points, spin-polarised): 28 s on 16 vCPUs (AMD EPYC).", "PBEsol DFPT Raman tensors and χ⁽²⁾ with their ground state, 2 runs (24 atoms, spin-polarised): 93 min (63 k-points, 504-point k-mesh for the field's response in a reduced basis) and 9.7 h (120 k-points, 1,600-point k-mesh for the field's response in a reduced basis) on 32 vCPUs (AMD EPYC).", "PBEsol DFPT Raman tensors and χ⁽²⁾ with their ground state, stopped by an error (24 atoms, 312 k-points, spin-polarised): 13 min on 32 vCPUs (AMD EPYC).", "PBEsol single point with band energies, 3 runs (24 atoms, 168 k-points, spin-polarised): from 12 s (bands at 26 k-points) to 79 s (bands at 178 k-points) on 16 vCPUs, summing to 2.0 min.", "Together these used 377 vCPU-hours."]}}